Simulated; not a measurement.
{"formula": "Cd2TeSe", "space_group": "I-42d", "property": "refractive index and optical absorption", "method": {"name": "r²SCAN+rVV10 by independent particles, moved to HSE06's gap, without excitons, local fields, phonons or spin–orbit coupling", "program": "dft", "known_error": "In our tests on 54 crystals with direct gaps over 1.2 eV, it missed the refractive index measured below the gap by 3% on average, while Abbe numbers were about a quarter too high, and absorption near the edge was often only half the measured."}, "notes": ["The onsets share the error of HSE06's gap. In our tests on 150 semiconductors to which it gave 1 to 4 eV, HSE06 missed the measured gap by 0.3 eV on average, and was up to about 1 eV too narrow in ionic ones.", "The remaining notes are on the crystal's structure and ground state.", "Without spin–orbit coupling, a narrow gap in r²SCAN+rVV10 of a compound of Sb, Te, Hg or Tl can be too wide as well as too narrow.", "With spin–orbit coupling a gap in r²SCAN+rVV10 is usually too narrow, so it needn't be nearer the real one than the gap without."], "caution": "Some of these results are doubtful; see the notes after them.", "structure": {"cell": {"a": 6.309, "c": 12.603}, "sites": [["Cd", "8d", 0.2721, 0.25, 0.125], ["Te", "4a", 0, 0, 0], ["Se", "4b", 0, 0, 0.5]], "relaxed_in": "r²SCAN+rVV10", "starting_structure": "a calculated one from the Alexandria database"}, "values": {"refractive_index_at_long_wavelengths": 2.6, "electronic_permittivity": 6.77, "refractive_index_at_589_nm": 2.85, "refractive_index_at_589_nm_by_polarisation": {"across c": 2.85, "along c": 2.84}, "birefringence_at_long_wavelengths": 0.003, "birefringence_at_589_nm": 0.014, "abbe_number": null, "onset_of_direct_absorption_at_1_per_μm_eV": 1.53, "onset_above_band_gap_eV": 0.06, "onset_of_direct_absorption_at_10_per_μm_eV": 2.81, "direct_absorption_at_589_nm_per_μm": 5.4, "efficiency_of_an_ideal_solar_cell_0.5_μm_thick_by_direct_absorption_percent": 29.9}, "ground_state": {"method": "r²SCAN+rVV10", "program": "dft", "energy_above_hull_meV_per_atom": 7, "magnetic_order": "none"}, "notes_on_the_results": {"notes": ["Every transition is moved up by 0.43 eV, which makes the least direct gap 1.47 eV, as in HSE06. That is also its band gap.", "The transition across r²SCAN+rVV10's least direct gap, at Γ, is allowed: its Kane energy 2|p|²/m is 3.6 eV, as a mean over polarisations (0.00 across c and 11 along c). Another strong transition lies only 0.05 eV higher, and isn't counted.", "The polarisations' onsets lie close together: their spread, from where one reaches 1 per μm to where all do, is 0.05 eV.", "Up to 8 eV, the mean ε₂, smoothed, has peaks of 6.9 at 3.7 eV, 13 at 5.5 eV and 7.8 at 7.0 eV.", "Light of 589 nm lies above the direct gap, so the index there is the real part of a complex one, which we haven't tested and which can change fast with the wavelength. The mean index rises by 0.0536 from 656 to 486 nm, for an Abbe number of 34.4, which doesn't count, since the crystal absorbs at or near those wavelengths.", "Sunlight (AM1.5G) offers 30.2 mA/cm² above the band gap of 1.47 eV, of which a film 500 nm thick on a mirror, with no reflection at its front, absorbs 27.9. With only the radiative loss of a perfect absorber with that gap, a film's efficiency would be 29.9%.", "Spin–orbit coupling, which is left out, narrows the least direct gap by 0.21 eV, and may move the onsets by as much. The absorption at 589 nm could then be much stronger."]}, "run_times": {"this_property": ["HSE06 single point (8 atoms, 75 k-points): 57 s on 16 vCPUs (AMD EPYC).", "r²SCAN+rVV10 single point with independent-particle optics, 2 runs (8 atoms, 75 k-points): 55 s (1 k-point for the optics, 14 empty bands) and 5.2 min (45 empty bands) on 4 vCPUs (Intel Xeon).", "Together these used 40 vCPU-minutes."]}}